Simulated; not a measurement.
{"formula": "Sc3Hf3TiN8", "space_group": "R-3m", "property": "electric field gradients and quadrupole couplings", "method": {"name": "r²SCAN", "program": "dft", "known_error": "In our tests on 74 crystals, 83 quadrupole couplings of various elements lay typically 10% from the measured ones, and within 25% four times in five, though small ones can be far off."}, "notes": ["The gradients are for atoms at rest. Vzz is the tensor's principal value of largest size. A coupling is the size of eQVzz/h, for the isotope's tabulated quadrupole moment Q (Stone, IAEA, INDC(NDS)-0833, 2021). A site's number counts its element's sites in the structure's order.", "Spin–orbit coupling is left out, which can move the gradients at and beside Hf. In our tests it moved some heavy elements' by next to nothing, and Bi's in Bi₂Se₃ by over half."], "caution": "Some of these results are doubtful; see the notes after them.", "values": {"sites": {"Sc": {"Vzz_1e21_V_per_m2": -0.89, "asymmetry": 0.04, "Vzz_axis": "at 84° to its shortest bond (to N)", "isotope": "45Sc", "quadrupole_coupling_size_MHz": 4.75, "highest_NQR_line_MHz": 1.02}, "Hf": {"Vzz_1e21_V_per_m2": -8.24, "asymmetry": 0.44, "isotope": "177Hf", "quadrupole_coupling_size_MHz": 671, "highest_NQR_line_MHz": 141}, "Ti": {"Vzz_1e21_V_per_m2": 0.05, "asymmetry": 0.0, "isotope": "49Ti", "quadrupole_coupling_size_MHz": 0.273, "highest_NQR_line_MHz": 0.058}, "N1": {"Vzz_1e21_V_per_m2": 0.13, "asymmetry": 0.0, "isotope": "14N", "quadrupole_coupling_size_MHz": 0.064, "highest_NQR_line_MHz": 0.048}, "N2": {"Vzz_1e21_V_per_m2": -0.5, "asymmetry": 0.38, "isotope": "14N", "quadrupole_coupling_size_MHz": 0.245, "highest_NQR_line_MHz": 0.207}}}, "structure": {"cell": {"a": 6.297, "c": 15.493}, "sites": [["Sc", "9d", 0.5, 0, 0.5], ["Hf", "9e", 0.5, 0, 0], ["Ti", "3a", 0, 0, 0], ["N", "6c", 0, 0, 0.2513], ["N", "18h", 0.1581, 0.8419, 0.0762]], "relaxed_in": "r²SCAN", "starting_structure": "a calculated one from the Alexandria database"}, "ground_state": {"method": "r²SCAN", "program": "dft", "energy_above_hull_meV_per_atom": 47, "magnetic_order": "none"}, "notes_on_the_results": {"notes": ["Among the atoms of Sc, Vzz lies along 3 different directions.", "At Hf, Ti, N1 and N2, a coarser mesh of k-points may change the gradient by up to a quarter, or by 0.04 × 10²¹ V/m² where it is small."]}, "run_times": {"this_property": ["r²SCAN single point with electric field gradients (15 atoms, 10×10×10 k-mesh): 12 s on 16 vCPUs (AMD EPYC).", "r²SCAN single point with electric field gradients (15 atoms, 8×8×8 k-mesh): 26 s on 4 vCPUs (AMD EPYC).", "Together these used 4.9 vCPU-minutes."]}}